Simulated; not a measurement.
{"formula": "CeAuAsO", "space_group": "P4/nmm", "property": "band gap", "method": {"name": "HSE06, without phonons or spin–orbit coupling", "program": "dft", "known_error": "In our tests HSE06 left no gap in two magnets that are measured to have one of about 1 eV or more."}, "notes": ["The calculation keeps the crystal's symmetry, so it could miss a gap that needs orbitals or charges to order, or atoms to pair.", "The remaining notes are on the crystal's structure and ground state.", "r²SCAN leaves the 4f electron of trivalent Ce at the Fermi level, which can make an insulator a metal. A partly filled 4f shell has several states in r²SCAN, and a calculation can end in one that is up to 0.1 eV per atom above the lowest."], "caution": "The crystal's structure or ground state is in some doubt; see the notes after the results.", "structure": {"origin_choice": 2, "cell": {"a": 4.045, "c": 8.694}, "sites": [["Ce", "2c", 0.25, 0.25, 0.3599], ["Au", "2a", 0.75, 0.25, 0], ["As", "2c", 0.25, 0.25, 0.7971], ["O", "2b", 0.75, 0.25, 0.5]], "relaxed_in": "r²SCAN", "starting_structure": "a calculated one, made by putting other elements into a structure from the Materials Project or the Crystallography Open Database and relaxing it with the learned potential PET-OMat"}, "values": {"band_gap_eV": 0.0, "sizes_of_the_largest_moments_within_atomic_spheres_μB": {"Ce": 0.79, "As": 0.13}}, "ground_state": {"method": "r²SCAN", "program": "dft", "energy_above_hull_meV_per_atom": 42, "band_gap_eV": 0.0, "band_gap_with_spin_orbit_eV": 0.0, "magnetic_order": "antiferromagnetic", "kind_of_order_is_decided_in_this_method": false}, "notes_on_the_results": {"notes": ["The remaining notes are on the crystal's structure and ground state.", "The magnetic order is undecided, since the lowest states are too close to rank with confidence. Only some starts reach its moments, and DFT often gives such a metal moments that the real one lacks, so this one's may not be real.", "Spin–orbit coupling takes the ground state's density of states at the Fermi level from 0.42 to 0.54 per eV per atom."]}, "run_times": {"this_property": ["HSE06 single point with band energies, 2 runs (16 atoms, 50 k-points, bands at 7 k-points, spin-polarised): 8.6 to 14 min each on 16 vCPUs (AMD EPYC).", "PBEsol+U single point, 2 runs (16 atoms, 16 k-points, spin-polarised): 33 to 37 s each on 4 vCPUs (Intel Xeon).", "PBEsol+U search for the lowest filling of the orbitals (16 atoms, 16 k-points, spin-polarised, light settings): 2.7 min on 4 vCPUs (Intel Xeon).", "Together these used 6.2 vCPU-hours."]}}